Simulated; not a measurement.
{"formula": "GeO2", "space_group": "P4_2/mnm", "property": "the elastic constants, and the bulk, shear and Young's moduli", "method": {"name": "small strains, starting from the crystal as relaxed in BEEF-vdW", "program": "VASP 6.6.1", "run_in": "BEEF-vdW", "as_run": ["VASP strained the relaxed crystal, in BEEF-vdW."], "by_quantity": ["bulk modulus: BEEF-vdW, Hill's mean"], "in_general": "The cell is strained slightly along each independent direction, its atoms are relaxed, and the elastic constants are read from the stresses, in the ground state's own method and magnetic order. The moduli are Hill's means for a dense polycrystal at 0 K. They say how a perfect crystal gives at first, and nothing of when it yields or breaks. Our DFT code, VASP or ABINIT gives the forces and stresses, and our own scripts fit the constants to them. Outside our DFT code they also relax the atoms, and they correct VASP's stress for its cutoff."}, "notes": ["VASP strained the relaxed crystal, in BEEF-vdW."], "values": {"bulk_modulus_in_GPa": 197, "shear_modulus_in_GPa": 122, "Young's_modulus_in_GPa": 304}, "structure": {"cell": {"a": 4.493, "c": 2.91}, "sites": [["Ge", "2a", 0, 0, 0], ["O", "4f", 0.3073, 0.3073, 0]], "relaxed_in": "BEEF-vdW", "starting_structure": "a measured one from the Crystallography Open Database"}, "notes_on_the_results": {"notes": ["Elastic constants in GPa (atoms relaxed under strains of about 1%, x along a and y in the plane of a and b): C₁₁ = 252, C₁₂ = 135, C₁₃ = 145, C₃₃ = 494, C₄₄ = 130, C₆₆ = 222.", "A polycrystal, by Hill's mean: bulk modulus 197 GPa, shear modulus 122 GPa, Young's modulus 304 GPa, Poisson's ratio 0.24."]}, "run_times": {"this_calculation": ["The learned potential PET-OMat, finite-difference Hessian to precondition DFT's relaxation, 4 runs (6 atoms): 11 to 12 s each on 4 vCPUs (AMD EPYC), summing to 47 s.", "VASP, BEEF-vdW relaxation in a fixed cell for the elastic constants, 4 runs (6 atoms, 300 k-points): from 44 s (2 steps) to 2.1 min (4 steps) on 16 vCPUs, summing to 6.0 min.", "Together these used 1.7 vCPU-hours."]}}